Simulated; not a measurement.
{"formula": "Cr4ZnGeC2", "space_group": "P-6m2", "property": "magnetic ground state among collinear orders", "method": {"name": "r²SCAN", "program": "dft", "known_error": "On metals of V to Ni other than oxides and halides in our tests, it told rightly whether a magnet has a net moment or is an antiferromagnet in 82 of 96, made strong magnets' net moments 14% too large on average, and gave moments to 13 of 22 that have no magnetic order. Its competing phases and elements may have used any of our builds. Put on one zero, their energies agreed within 0.13 meV per atom in nine of ten, but about one magnetic run in fifty ended in another state."}, "notes": ["The moments are spins alone, and a site's is that within a sphere whose radius is about 0.4 of its atom's shortest bond.", "A label such as Cr1 counts that element's sites, in the structure's order.", "Moments that are too large can reverse the polarisation's sign, as they do in iron.", "r²SCAN puts the magnetic metals Cr, Fe and Co too low in energy beside many of their compounds, so one that has been made can seem unstable, most of all where that element is among its competing phases.", "In our tests r²SCAN made most magnetic metals' net moments too large, a few by over half. A weak moment can be several times too large, and even a large one may not be real."], "caution": "Some of these results are doubtful; see the notes after them.", "structure": {"cell": {"a": 2.988, "c": 12.426}, "sites": [["Cr", "2g", 0, 0, 0.3383], ["Cr", "2h", "1/3", "2/3", 0.1721], ["Zn", "1a", 0, 0, 0], ["Ge", "1d", "1/3", "2/3", 0.5], ["C", "2i", "2/3", "1/3", 0.2554]], "relaxed_in": "r²SCAN", "starting_structure": "a calculated one from the Open Quantum Materials Database"}, "values": {"magnetic_order": "ferrimagnetic", "kind_of_order_is_decided_in_this_method": true, "net_moment_μB_per_formula_unit": 0.58, "magnetisation_T": 0.071, "site_moments_μB": {"Cr1": -1.88, "Cr2": 2.06, "Zn": -0.04, "Ge": 0.11}, "spin_polarisation_at_fermi_level_percent": -31, "list_of_orders": [{"order": "the ground state's order (spins opposed in all of the Cr1–Cr2 pairs at 2.69 Å, none of the Cr1–Cr1 pairs at 4.02 Å and none of the Cr2–Cr2 pairs at 4.28 Å)", "energy_meV_per_magnetic_atom": -123}, {"order": "spins opposed in all of the Cr1–Cr2 pairs at 2.69 Å, none of the Cr1–Cr1 pairs at 4.02 Å and all of the Cr2–Cr2 pairs at 4.28 Å", "energy_meV_per_magnetic_atom": -118}, {"order": "spins opposed in all of the Cr1–Cr2 pairs at 2.69 Å, all of the Cr1–Cr1 pairs at 4.02 Å and all of the Cr2–Cr2 pairs at 4.28 Å", "energy_meV_per_magnetic_atom": -101}, {"order": "parallel spins", "energy_meV_per_magnetic_atom": 0}]}, "ground_state": {"method": "r²SCAN", "program": "dft", "energy_above_hull_meV_per_atom": 47}, "notes_on_the_results": {"notes": ["By their coarse meshes of k-points, the list's energies can be several meV off.", "The polarisation is averaged over about 0.1 eV, and is negative since it favours the minority spin.", "Spins are opposed in all of the Cr1–Cr2 pairs at 2.69 Å and in none of the Cr1–Cr1 pairs at 2.99 Å.", "This is the lowest state found from 32 collinear starts. The list's distances and energies, per Cr, are from rougher runs with fewer k-points, on one structure close to the final one. With the two compared states relaxed and with the full k-points, this state lies 74 meV per Cr below the state whose large Cr spins are parallel. The list leaves out further states, from +8.6 up."]}}